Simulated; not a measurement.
{"formula": "C16H20N2OS", "space_group": "P-1", "property": "electric field gradients and quadrupole couplings", "method": {"name": "r²SCAN+rVV10", "program": "dft", "known_error": "In our tests on 74 crystals, 83 quadrupole couplings of various elements lay typically 10% from the measured ones, and within 25% four times in five, though small ones can be far off."}, "notes": ["The gradients are for atoms at rest. Vzz is the tensor's principal value of largest size. A coupling is the size of eQVzz/h, for the isotope's tabulated quadrupole moment Q (Stone, IAEA, INDC(NDS)-0833, 2021). A site's number counts its element's sites in the structure's order.", "Our tests had no ²H, and no ¹⁴N in a molecule. Where water or a CH₃, NH₃ or NH₄ group turns, a measured coupling is an average, and can be far smaller.", "The remaining notes are on the crystal's structure and ground state.", "In a crystal of molecules, the gap in r²SCAN+rVV10 was typically 35 to 45% narrower than by G₀W₀ in our tests."], "caution": "Some of these results are doubtful; see the notes after them.", "values": {"sites": {"C1": {"Vzz_1e21_V_per_m2": 2.97, "asymmetry": 0.2}, "C2": {"Vzz_1e21_V_per_m2": -0.9, "asymmetry": 0.9}, "C3": {"Vzz_1e21_V_per_m2": 2.5, "asymmetry": 0.25}, "C4": {"Vzz_1e21_V_per_m2": 2.82, "asymmetry": 0.45}, "C5": {"Vzz_1e21_V_per_m2": 3.66, "asymmetry": 0.61}, "C6": {"Vzz_1e21_V_per_m2": 0.38, "asymmetry": 0.39}, "C7": {"Vzz_1e21_V_per_m2": -2.1, "asymmetry": 0.99}, "C8": {"Vzz_1e21_V_per_m2": -0.97, "asymmetry": 0.66}, "C9": {"Vzz_1e21_V_per_m2": 3.21, "asymmetry": 0.22}, "C10": {"Vzz_1e21_V_per_m2": 2.42, "asymmetry": 0.28}, "C11": {"Vzz_1e21_V_per_m2": 1.23, "asymmetry": 0.59}, "C12": {"Vzz_1e21_V_per_m2": 2.4, "asymmetry": 0.31}, "C13": {"Vzz_1e21_V_per_m2": 3.02, "asymmetry": 0.31}, "C14": {"Vzz_1e21_V_per_m2": -3.09, "asymmetry": 0.93}, "C15": {"Vzz_1e21_V_per_m2": 0.59, "asymmetry": 0.47}, "C16": {"Vzz_1e21_V_per_m2": 0.47, "asymmetry": 0.67}, "H1": {"Vzz_1e21_V_per_m2": 2.79, "asymmetry": 0.02, "isotope": "2H", "quadrupole_coupling_size_MHz": 0.192, "highest_NQR_line_MHz": 0.145}, "H2": {"Vzz_1e21_V_per_m2": 2.68, "asymmetry": 0.03, "isotope": "2H", "quadrupole_coupling_size_MHz": 0.185, "highest_NQR_line_MHz": 0.141}, "H3": {"Vzz_1e21_V_per_m2": 2.92, "asymmetry": 0.06, "isotope": "2H", "quadrupole_coupling_size_MHz": 0.202, "highest_NQR_line_MHz": 0.154}, "H4": {"Vzz_1e21_V_per_m2": 2.82, "asymmetry": 0.02, "isotope": "2H", "quadrupole_coupling_size_MHz": 0.195, "highest_NQR_line_MHz": 0.147}, "H5": {"Vzz_1e21_V_per_m2": 2.67, "asymmetry": 0.01, "isotope": "2H", "quadrupole_coupling_size_MHz": 0.184, "highest_NQR_line_MHz": 0.139}, "H6": {"Vzz_1e21_V_per_m2": 2.63, "asymmetry": 0.03, "isotope": "2H", "quadrupole_coupling_size_MHz": 0.181, "highest_NQR_line_MHz": 0.138}, "H7": {"Vzz_1e21_V_per_m2": 2.78, "asymmetry": 0.04, "isotope": "2H", "quadrupole_coupling_size_MHz": 0.192, "highest_NQR_line_MHz": 0.146}, "H8": {"Vzz_1e21_V_per_m2": 2.87, "asymmetry": 0.08, "isotope": "2H", "quadrupole_coupling_size_MHz": 0.198, "highest_NQR_line_MHz": 0.152}, "H9": {"Vzz_1e21_V_per_m2": 2.88, "asymmetry": 0.07, "isotope": "2H", "quadrupole_coupling_size_MHz": 0.199, "highest_NQR_line_MHz": 0.152}, "H10": {"Vzz_1e21_V_per_m2": 2.68, "asymmetry": 0.06, "isotope": "2H", "quadrupole_coupling_size_MHz": 0.185, "highest_NQR_line_MHz": 0.142}, "H11": {"Vzz_1e21_V_per_m2": 2.67, "asymmetry": 0.05, "isotope": "2H", "quadrupole_coupling_size_MHz": 0.184, "highest_NQR_line_MHz": 0.141}, "H12": {"Vzz_1e21_V_per_m2": 2.92, "asymmetry": 0.09, "isotope": "2H", "quadrupole_coupling_size_MHz": 0.202, "highest_NQR_line_MHz": 0.156}, "H13": {"Vzz_1e21_V_per_m2": 2.21, "asymmetry": 0.24, "isotope": "2H", "quadrupole_coupling_size_MHz": 0.153, "highest_NQR_line_MHz": 0.124}, "H14": {"Vzz_1e21_V_per_m2": 2.8, "asymmetry": 0.04, "isotope": "2H", "quadrupole_coupling_size_MHz": 0.193, "highest_NQR_line_MHz": 0.147}, "H15": {"Vzz_1e21_V_per_m2": 2.81, "asymmetry": 0.03, "isotope": "2H", "quadrupole_coupling_size_MHz": 0.194, "highest_NQR_line_MHz": 0.147}, "H16": {"Vzz_1e21_V_per_m2": 2.89, "asymmetry": 0.08, "isotope": "2H", "quadrupole_coupling_size_MHz": 0.2, "highest_NQR_line_MHz": 0.154}, "H17": {"Vzz_1e21_V_per_m2": 2.81, "asymmetry": 0.03, "isotope": "2H", "quadrupole_coupling_size_MHz": 0.194, "highest_NQR_line_MHz": 0.147}, "H18": {"Vzz_1e21_V_per_m2": 2.83, "asymmetry": 0.02, "isotope": "2H", "quadrupole_coupling_size_MHz": 0.195, "highest_NQR_line_MHz": 0.148}, "H19": {"Vzz_1e21_V_per_m2": 2.78, "asymmetry": 0.02, "isotope": "2H", "quadrupole_coupling_size_MHz": 0.192, "highest_NQR_line_MHz": 0.145}, "H20": {"Vzz_1e21_V_per_m2": 2.79, "asymmetry": 0.03, "isotope": "2H", "quadrupole_coupling_size_MHz": 0.193, "highest_NQR_line_MHz": 0.146}, "O": {"Vzz_1e21_V_per_m2": -12.7, "asymmetry": 0.7, "isotope": "17O", "quadrupole_coupling_size_MHz": 7.85, "highest_NQR_line_MHz": 2.18}, "N1": {"Vzz_1e21_V_per_m2": -8.13, "asymmetry": 0.27, "Vzz_axis": "at 58° to its shortest bond (to C)", "isotope": "14N", "quadrupole_coupling_size_MHz": 4.02, "highest_NQR_line_MHz": 3.28}, "N2": {"Vzz_1e21_V_per_m2": -4.64, "asymmetry": 0.71, "Vzz_axis": "at 90° to the line to its nearest atom, an H", "isotope": "14N", "quadrupole_coupling_size_MHz": 2.29, "highest_NQR_line_MHz": 2.12}, "S": {"Vzz_1e21_V_per_m2": -20.8, "asymmetry": 0.93, "isotope": "33S", "quadrupole_coupling_size_MHz": 35.0, "highest_NQR_line_MHz": 19.8}}}, "structure": {"cell": {"a": 6.808, "b": 8.374, "c": 14.2, "alpha": 92.33, "beta": 90.45, "gamma": 114.7}, "sites": [["C", "2i", -0.0071, 0.1137, 0.3706], ["C", "2i", 0.0317, 0.1568, 0.1062], ["C", "2i", 0.0645, 0.8989, 0.7244], ["C", "2i", 0.0953, 0.1653, 0.2087], ["C", "2i", 0.0873, 0.7312, 0.9121], ["C", "2i", 0.099, 0.7192, 0.4053], ["C", "2i", 0.1117, 0.4728, 0.8773], ["C", "2i", 0.2054, 0.6594, 0.3259], ["C", "2i", 0.2202, 0.7603, 0.2371], ["C", "2i", 0.2092, 0.1889, 0.3997], ["C", "2i", 0.2643, 0.789, 0.9725], ["C", "2i", 0.3115, 0.2385, 0.2388], ["C", "2i", 0.3719, 0.2504, 0.3338], ["C", "2i", 0.3725, 0.6791, 0.9879], ["C", "2i", 0.3945, 0.6735, 0.6352], ["C", "2i", 0.4338, 0.6872, 0.3559], ["H", "2i", 0.0584, 0.2874, 0.617], ["H", "2i", 0.0707, 0.9789, 0.9178], ["H", "2i", 0.1313, 0.9359, 0.5774], ["H", "2i", 0.0759, 0.6388, 0.4664], ["H", "2i", 0.1115, 0.5192, 0.308], ["H", "2i", 0.1763, 0.202, 0.0632], ["H", "2i", 0.2008, 0.8561, 0.4276], ["H", "2i", 0.2336, 0.9585, 0.7471], ["H", "2i", 0.2522, 0.1985, 0.4742], ["H", "2i", 0.3113, 0.727, 0.1829], ["H", "2i", 0.2991, 0.9025, 0.2535], ["H", "2i", 0.3228, 0.9167, 1.0092], ["H", "2i", 0.3613, 0.4339, 0.9438], ["H", "2i", 0.2874, 0.6325, 0.6948], ["H", "2i", 0.3545, 0.5591, 0.5866], ["H", "2i", 0.4367, 0.2881, 0.187], ["H", "2i", 0.3567, 0.7692, 0.5978], ["H", "2i", 0.4288, 0.6118, 0.4175], ["H", "2i", 0.5139, 0.6461, 0.2997], ["H", "2i", 0.4672, 0.1735, 0.6252], ["O", "2i", 0.4671, 0.2851, 0.9583], ["N", "2i", 0.0075, 0.571, 0.8653], ["N", "2i", 0.2882, 0.5204, 0.9355], ["S", "2i", 0.0362, 0.2694, 0.8169]], "relaxed_in": "r²SCAN+rVV10", "starting_structure": "a measured one from the Crystallography Open Database"}, "ground_state": {"method": "r²SCAN+rVV10", "program": "dft", "energy_above_hull_meV_per_atom": 131, "magnetic_order": "none"}, "notes_on_the_results": {"notes": ["By Löwdin's projections, N1's p orbital along the axis of Vzz holds 1.59 electrons, and the two across it 1.19 each on average; N2's p orbital along the axis of Vzz holds 1.51 electrons, and the two across it 1.26 each on average. These counts move charge from anions to cations, so they compare only between sites with like neighbours, and to about 0.03 electron. In our tests such counts followed large changes of a gradient, but not always those of about 10%.", "Where the asymmetry is near 1, Vzz's sign and axis say little.", "The remaining notes are on the crystal's structure and ground state.", "Its volume ends 8% smaller and its cell's a ends 6% shorter than in the measured structure from which it began. The calculation leaves out thermal and zero-point expansion."]}, "run_times": {"this_property": ["r²SCAN+rVV10 single point with electric field gradients (80 atoms, 72 k-points): 34 s on 16 vCPUs (AMD EPYC).", "r²SCAN+rVV10 single point (80 atoms, 72 k-points): 63 s on 16 vCPUs (AMD EPYC).", "Together these used 26 vCPU-minutes."]}}